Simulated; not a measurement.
{"formula": "NiAuSn6", "space_group": "R-3", "property": "Mössbauer parameters", "of": {"nucleus": "197Au"}, "method": {"name": "r²SCAN", "program": "dft", "known_error": "Those of linear gold(I) were 11 to 38% too small, and those of square-planar gold(III) up to 1.9 mm/s off, most of all where the measured one is near zero."}, "notes": ["Spin–orbit coupling is left out, which can move the gradients at and beside Au and Sn. In our tests it moved some heavy elements' by next to nothing, and Bi's in Bi₂Se₃ by over half.", "The line was fitted to shifts from −1.47 to +2.45 mm/s, so one outside that range may be further off.", "The remaining notes are on the crystal's structure and ground state.", "r²SCAN puts grey tin, the reference for Sn, about 0.1 eV per atom too far below white tin, the metal (against the real difference in Mehl et al., arXiv:2010.07168). So a metal's formation energy can be about 0.1 eV too high for each Sn atom, as our fit to measured intermetallics also finds, with a wide scatter. That changes its energy above the hull only where elemental Sn is a competing phase."], "values": {"sites": {"Au": {"isomer_shift_mm_per_s": null, "quadrupole_splitting_mm_per_s": 0.5, "Vzz_1e21_V_per_m2": 4.72, "asymmetry": 0, "Vzz_axis": "along c"}}}, "structure": {"cell": {"a": 6.415, "c": 16.162}, "sites": [["Ni", "3a", 0, 0, 0], ["Au", "3b", 0, 0, 0.5], ["Sn", "18f", 0.0317, 0.3981, 0.4149]], "relaxed_in": "r²SCAN", "starting_structure": "a calculated one from the Alexandria database"}, "ground_state": {"method": "r²SCAN", "program": "dft", "energy_above_hull_meV_per_atom": 119, "magnetic_order": "none"}, "notes_on_the_results": {"notes": ["The parameters are for atoms at rest. Velocities are for the γ ray of 77.3 keV. The splitting has the sign of eQVzz, for the ground level's tabulated quadrupole moment Q of +547 mb (Stone, IAEA, INDC(NDS)-0833, 2021).", "At Au the isomer shift comes out as +4.17 mm/s.", "By Löwdin's projections in the DFT code, Au's d orbitals hold 9.62 electrons, and dxy + dx²−y² − (dxz + dyz)/2 − dz² is −0.04, with z along the axis of Vzz. These counts move charge from anions to cations, so they compare only between sites with like neighbours, and to about 0.03 electron. A positive imbalance makes Vzz more positive, but uneven p orbitals, which aren't counted, often outweigh it.", "The isomer shift is against a source in Pt, from the density at the nucleus by a straight line that is fitted to the measured shifts of 12 sites. It misses those by nearly a fifth of their range, so the shift isn't given as a value."]}, "run_times": {"this_property": ["r²SCAN single point with electric field gradients (8 atoms, 13×13×13 k-mesh): 40 s on 16 vCPUs (Intel Xeon).", "r²SCAN single point with electric field gradients on a coarser k-mesh as a check (8 atoms, 10×10×10 k-mesh): 85 s on 4 vCPUs (Intel Xeon).", "r²SCAN single point (8 atoms, 8×8×8 k-mesh): 56 s on 4 vCPUs (Intel Xeon).", "Together these used 20 vCPU-minutes."]}}